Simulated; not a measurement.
{"formula": "CdS", "space_group": "F-43m", "property": "stiffness", "units": {"bulk modulus": "GPa", "isotropic shear modulus": "GPa", "isotropic Young's modulus": "GPa", "elastic constant C₁₁": "GPa", "elastic constant C₁₂": "GPa", "elastic constant C₁₃": "GPa", "elastic constant C₃₃": "GPa", "elastic constant C₄₄": "GPa", "elastic constant C₆₆": "GPa"}, "notes": ["The starting structure is a measured one from the Crystallography Open Database, with 2 atoms in the primitive cell.", "A method without structure_from relaxed the crystal itself. Its time sums all of its runs on this crystal, with any search of magnetic orders. A method with structure_from starts from that ground state, whose runs its time leaves out, and so does one with relaxed_again_from, which then relaxes the crystal by its own method. Runs on elements and free atoms, which many crystals share, are mostly left out too. Machines differ, so like runs' times can differ severalfold. K-points are counted before symmetry."], "calculated": {"learned potentials": [{"method": "PET-MAD, Reuss's bound at 300 K, on a structure that the potential relaxed and DFT didn't", "program": "the learned potential PET-MAD", "relaxed_again_from": "r²SCAN", "calculation": "quasi-harmonic phonons in a learned potential", "values": {"bulk modulus": 59.6}, "details": {"bulk modulus": "and 60.5 at 0 K without vibrations"}, "vCPU_hours": 0.049, "longest_run": "The learned potential PET-MAD, relaxation, and quasi-harmonic phonons in supercells (2-atom unit cell): 33 s on 4 vCPUs (AMD EPYC)"}, {"method": "PET-OMAD, Reuss's bound at 300 K, on a structure that the potential relaxed and DFT didn't", "program": "the learned potential PET-OMAD", "relaxed_again_from": "r²SCAN", "calculation": "quasi-harmonic phonons in a learned potential", "values": {"bulk modulus": 59.3}, "details": {"bulk modulus": "and 60.4 at 0 K without vibrations"}, "vCPU_hours": 0.037, "longest_run": "The learned potential PET-OMAD, relaxation, and quasi-harmonic phonons in supercells (2-atom unit cell): 25 s on 4 vCPUs (AMD EPYC)"}, {"method": "PET-OMat, Reuss's bound at 300 K, on a structure that the potential relaxed and DFT didn't", "program": "the learned potential PET-OMat", "relaxed_again_from": "r²SCAN", "calculation": "quasi-harmonic phonons in a learned potential", "values": {"bulk modulus": 51.5}, "details": {"bulk modulus": "and 53.4 at 0 K without vibrations"}, "vCPU_hours": 0.037, "longest_run": "The learned potential PET-OMat, relaxation, and quasi-harmonic phonons in supercells (2-atom unit cell): 23 s on 4 vCPUs (AMD EPYC)"}], "the local density approximation": [{"method": "LDA", "program": "our DFT code", "structure_from": "LDA", "calculation": "small strains", "values": {"bulk modulus": 67.9, "isotropic shear modulus": 18.6, "isotropic Young's modulus": 51.1, "isotropic Poisson's ratio": 0.374, "elastic constant C₁₁": 81.5, "elastic constant C₁₂": 61.0, "elastic constant C₁₃": 61.0, "elastic constant C₃₃": 81.5, "elastic constant C₄₄": 27.7, "elastic constant C₆₆": 27.7}, "vCPU_hours": 0.036, "longest_run": "Our DFT code, LDA relaxation in a fixed cell for the elastic constants (2 atoms, 10×10×10 k-mesh, 3 steps): 16 s on 4 vCPUs (Intel Xeon)"}], "GGAs": [{"method": "AM05", "program": "VASP 6.6.1", "structure_from": "AM05", "calculation": "small strains", "values": {"bulk modulus": 58.2, "isotropic shear modulus": 18.9, "isotropic Young's modulus": 51.0, "isotropic Poisson's ratio": 0.354, "elastic constant C₁₁": 72.4, "elastic constant C₁₂": 51.2, "elastic constant C₁₃": 51.2, "elastic constant C₃₃": 72.4, "elastic constant C₄₄": 27.7, "elastic constant C₆₆": 27.7}}, {"method": "BLYP", "program": "our DFT code", "structure_from": "BLYP", "calculation": "small strains", "values": {"bulk modulus": 46.4, "isotropic shear modulus": 17.8, "isotropic Young's modulus": 47.5, "isotropic Poisson's ratio": 0.329, "elastic constant C₁₁": 60.2, "elastic constant C₁₂": 39.4, "elastic constant C₁₃": 39.4, "elastic constant C₃₃": 60.2, "elastic constant C₄₄": 25.6, "elastic constant C₆₆": 25.6}, "vCPU_hours": 0.031, "longest_run": "Our DFT code, BLYP relaxation in a fixed cell for the elastic constants (2 atoms, 1,024 k-points, 3 steps): 15 s on 4 vCPUs (Intel Xeon)"}, {"method": "PBE", "program": "our DFT code", "structure_from": "PBE", "calculation": "small strains", "values": {"bulk modulus": 53.4, "isotropic shear modulus": 17.5, "isotropic Young's modulus": 47.4, "isotropic Poisson's ratio": 0.352, "elastic constant C₁₁": 66.5, "elastic constant C₁₂": 46.8, "elastic constant C₁₃": 46.8, "elastic constant C₃₃": 66.5, "elastic constant C₄₄": 25.8, "elastic constant C₆₆": 25.8}, "vCPU_hours": 0.017, "longest_run": "Our DFT code, PBE relaxation in a fixed cell for the elastic constants (2 atoms, 7×7×7 k-mesh, 3 steps): 8 s on 4 vCPUs (Intel Xeon)"}, {"method": "PBEsol", "program": "our DFT code", "structure_from": "PBEsol", "calculation": "small strains", "values": {"bulk modulus": 61.4, "isotropic shear modulus": 17.6, "isotropic Young's modulus": 48.3, "isotropic Poisson's ratio": 0.369, "elastic constant C₁₁": 74.4, "elastic constant C₁₂": 54.9, "elastic constant C₁₃": 54.9, "elastic constant C₃₃": 74.4, "elastic constant C₄₄": 26.3, "elastic constant C₆₆": 26.3}, "vCPU_hours": 0.021, "longest_run": "Our DFT code, PBEsol relaxation in a fixed cell for the elastic constants (2 atoms, 7×7×7 k-mesh, 3 steps): 10 s on 4 vCPUs (Intel Xeon)"}, {"method": "PBEsol, Reuss's bound at 300 K, on the crystal relaxed again in that", "program": "Our DFT code; the learned potential PET-OMAD; the learned potential PET-MAD; the learned potential PET-OMat", "relaxed_again_from": "r²SCAN", "calculation": "quasi-harmonic phonons", "notes": ["Learned potentials only chose its wavevectors and screened its stability."], "values": {"bulk modulus": 60.2}, "details": {"bulk modulus": "and 61.5 at 0 K without vibrations"}, "vCPU_hours": 1.9, "longest_run": "Our DFT code, PBEsol single point (12 atoms, 96 k-points, 528 eV cutoff): 67 s on 4 vCPUs (Intel Xeon)"}, {"method": "revPBE", "program": "our DFT code", "structure_from": "revPBE", "calculation": "small strains", "values": {"bulk modulus": 48.6, "isotropic shear modulus": 17.5, "isotropic Young's modulus": 46.9, "isotropic Poisson's ratio": 0.339, "elastic constant C₁₁": 62.0, "elastic constant C₁₂": 42.0, "elastic constant C₁₃": 42.0, "elastic constant C₃₃": 62.0, "elastic constant C₄₄": 25.4, "elastic constant C₆₆": 25.4}, "vCPU_hours": 0.022, "longest_run": "Our DFT code, revPBE relaxation in a fixed cell for the elastic constants (2 atoms, 7×7×7 k-mesh, 3 steps): 10 s on 4 vCPUs (Intel Xeon)"}, {"method": "RPBE", "program": "our DFT code", "structure_from": "RPBE", "calculation": "small strains", "values": {"bulk modulus": 47.0, "isotropic shear modulus": 17.5, "isotropic Young's modulus": 46.6, "isotropic Poisson's ratio": 0.335, "elastic constant C₁₁": 60.4, "elastic constant C₁₂": 40.3, "elastic constant C₁₃": 40.3, "elastic constant C₃₃": 60.4, "elastic constant C₄₄": 25.3, "elastic constant C₆₆": 25.3}, "vCPU_hours": 0.018, "longest_run": "Our DFT code, RPBE relaxation in a fixed cell for the elastic constants (2 atoms, 7×7×7 k-mesh, 3 steps): 9 s on 4 vCPUs (Intel Xeon)"}], "GGAs with dispersion forces": [{"method": "BEEF-vdW", "program": "VASP 6.6.1", "structure_from": "BEEF-vdW", "calculation": "small strains", "values": {"bulk modulus": 50.0, "isotropic shear modulus": 16.2, "isotropic Young's modulus": 43.9, "isotropic Poisson's ratio": 0.354, "elastic constant C₁₁": 62.2, "elastic constant C₁₂": 43.9, "elastic constant C₁₃": 43.9, "elastic constant C₃₃": 62.2, "elastic constant C₄₄": 23.8, "elastic constant C₆₆": 23.8}}, {"method": "optB86b-vdW", "program": "VASP 6.6.1", "structure_from": "optB86b-vdW", "calculation": "small strains", "values": {"bulk modulus": 59.0, "isotropic shear modulus": 15.6, "isotropic Young's modulus": 43.0, "isotropic Poisson's ratio": 0.378, "elastic constant C₁₁": 70.2, "elastic constant C₁₂": 53.4, "elastic constant C₁₃": 53.4, "elastic constant C₃₃": 70.2, "elastic constant C₄₄": 23.6, "elastic constant C₆₆": 23.6}}, {"method": "optB88-vdW", "program": "VASP 6.6.1", "structure_from": "optB88-vdW", "calculation": "small strains", "values": {"bulk modulus": 56.5, "isotropic shear modulus": 15.8, "isotropic Young's modulus": 43.2, "isotropic Poisson's ratio": 0.372, "elastic constant C₁₁": 67.8, "elastic constant C₁₂": 50.8, "elastic constant C₁₃": 50.8, "elastic constant C₃₃": 67.8, "elastic constant C₄₄": 23.7, "elastic constant C₆₆": 23.7}}, {"method": "PBE+D3", "program": "our DFT code", "structure_from": "PBE+D3", "calculation": "small strains", "values": {"bulk modulus": 58.9, "isotropic shear modulus": 15.9, "isotropic Young's modulus": 43.9, "isotropic Poisson's ratio": 0.376, "elastic constant C₁₁": 70.1, "elastic constant C₁₂": 53.2, "elastic constant C₁₃": 53.2, "elastic constant C₃₃": 70.1, "elastic constant C₄₄": 24.3, "elastic constant C₆₆": 24.3}, "vCPU_hours": 0.014, "longest_run": "Our DFT code, PBE+D3 relaxation in a fixed cell for the elastic constants (2 atoms, 7×7×7 k-mesh, 3 steps): 7 s on 4 vCPUs (Intel Xeon)"}, {"method": "rev-vdW-DF2", "program": "VASP 6.6.1", "structure_from": "rev-vdW-DF2", "calculation": "small strains", "values": {"bulk modulus": 57.1, "isotropic shear modulus": 16.2, "isotropic Young's modulus": 44.3, "isotropic Poisson's ratio": 0.371, "elastic constant C₁₁": 68.7, "elastic constant C₁₂": 51.3, "elastic constant C₁₃": 51.3, "elastic constant C₃₃": 68.7, "elastic constant C₄₄": 24.4, "elastic constant C₆₆": 24.4}}, {"method": "revPBE+D3", "program": "our DFT code", "structure_from": "revPBE+D3", "calculation": "small strains", "values": {"bulk modulus": 58.9, "isotropic shear modulus": 13.9, "isotropic Young's modulus": 38.7, "isotropic Poisson's ratio": 0.391, "elastic constant C₁₁": 68.2, "elastic constant C₁₂": 54.3, "elastic constant C₁₃": 54.3, "elastic constant C₃₃": 68.2, "elastic constant C₄₄": 22.0, "elastic constant C₆₆": 22.0}, "vCPU_hours": 0.02, "longest_run": "Our DFT code, revPBE+D3 relaxation in a fixed cell for the elastic constants (2 atoms, 7×7×7 k-mesh, 3 steps): 9 s on 4 vCPUs (Intel Xeon)"}, {"method": "rVV10", "program": "VASP 6.6.1", "structure_from": "rVV10", "calculation": "small strains", "values": {"bulk modulus": 55.4, "isotropic shear modulus": 15.2, "isotropic Young's modulus": 41.7, "isotropic Poisson's ratio": 0.375, "elastic constant C₁₁": 66.4, "elastic constant C₁₂": 49.9, "elastic constant C₁₃": 49.9, "elastic constant C₃₃": 66.4, "elastic constant C₄₄": 22.8, "elastic constant C₆₆": 22.8}}, {"method": "vdW-DF-cx", "program": "VASP 6.6.1", "structure_from": "vdW-DF-cx", "calculation": "small strains", "values": {"bulk modulus": 59.9, "isotropic shear modulus": 15.7, "isotropic Young's modulus": 43.2, "isotropic Poisson's ratio": 0.38, "elastic constant C₁₁": 71.1, "elastic constant C₁₂": 54.3, "elastic constant C₁₃": 54.3, "elastic constant C₃₃": 71.1, "elastic constant C₄₄": 23.7, "elastic constant C₆₆": 23.7}}, {"method": "vdW-DF2", "program": "VASP 6.6.1", "structure_from": "vdW-DF2", "calculation": "small strains", "values": {"bulk modulus": 46.2, "isotropic shear modulus": 15.2, "isotropic Young's modulus": 41.1, "isotropic Poisson's ratio": 0.352, "elastic constant C₁₁": 57.5, "elastic constant C₁₂": 40.6, "elastic constant C₁₃": 40.6, "elastic constant C₃₃": 57.5, "elastic constant C₄₄": 22.5, "elastic constant C₆₆": 22.5}}, {"method": "vdW-DF3-opt2", "program": "VASP 6.6.1", "structure_from": "vdW-DF3-opt2", "calculation": "small strains", "values": {"bulk modulus": 58.5, "isotropic shear modulus": 16.0, "isotropic Young's modulus": 44.1, "isotropic Poisson's ratio": 0.374, "elastic constant C₁₁": 70.1, "elastic constant C₁₂": 52.7, "elastic constant C₁₃": 52.7, "elastic constant C₃₃": 70.1, "elastic constant C₄₄": 24.1, "elastic constant C₆₆": 24.1}}], "meta-GGAs": [{"method": "LAK", "program": "VASP 6.6.1", "structure_from": "LAK", "calculation": "small strains", "values": {"bulk modulus": 58.2, "isotropic shear modulus": 18.6, "isotropic Young's modulus": 50.4, "isotropic Poisson's ratio": 0.356, "elastic constant C₁₁": 72.1, "elastic constant C₁₂": 51.3, "elastic constant C₁₃": 51.3, "elastic constant C₃₃": 72.1, "elastic constant C₄₄": 27.4, "elastic constant C₆₆": 27.4}}, {"method": "MS2", "program": "VASP 6.6.1", "structure_from": "MS2", "calculation": "small strains", "values": {"bulk modulus": 60.2, "isotropic shear modulus": 17.0, "isotropic Young's modulus": 46.6, "isotropic Poisson's ratio": 0.371, "elastic constant C₁₁": 72.6, "elastic constant C₁₂": 54.0, "elastic constant C₁₃": 54.0, "elastic constant C₃₃": 72.6, "elastic constant C₄₄": 25.5, "elastic constant C₆₆": 25.5}}, {"method": "OFR2", "program": "VASP 6.6.1", "structure_from": "OFR2", "calculation": "small strains", "values": {"bulk modulus": 62.7, "isotropic shear modulus": 16.2, "isotropic Young's modulus": 44.6, "isotropic Poisson's ratio": 0.381, "elastic constant C₁₁": 74.3, "elastic constant C₁₂": 56.9, "elastic constant C₁₃": 56.9, "elastic constant C₃₃": 74.3, "elastic constant C₄₄": 24.4, "elastic constant C₆₆": 24.4}}, {"method": "revTPSS", "program": "VASP 6.6.1", "structure_from": "revTPSS", "calculation": "small strains", "values": {"bulk modulus": 55.4, "isotropic shear modulus": 15.4, "isotropic Young's modulus": 42.3, "isotropic Poisson's ratio": 0.373, "elastic constant C₁₁": 66.6, "elastic constant C₁₂": 49.9, "elastic constant C₁₃": 49.9, "elastic constant C₃₃": 66.6, "elastic constant C₄₄": 23.2, "elastic constant C₆₆": 23.2}}, {"method": "r²SCAN", "program": "our DFT code", "structure_from": "r²SCAN", "calculation": "small strains", "values": {"bulk modulus": 60.5, "isotropic shear modulus": 17.1, "isotropic Young's modulus": 46.8, "isotropic Poisson's ratio": 0.371, "elastic constant C₁₁": 72.7, "elastic constant C₁₂": 54.3, "elastic constant C₁₃": 54.3, "elastic constant C₃₃": 72.7, "elastic constant C₄₄": 25.8, "elastic constant C₆₆": 25.8}, "vCPU_hours": 0.033, "longest_run": "Our DFT code, r²SCAN relaxation in a fixed cell for the elastic constants (2 atoms, 7×7×7 k-mesh, 3 steps): 15 s on 4 vCPUs (Intel Xeon)"}, {"method": "r²SCAN", "program": "VASP 6.6.1", "structure_from": "r²SCAN", "calculation": "small strains", "values": {"bulk modulus": 60.4, "isotropic shear modulus": 17.5, "isotropic Young's modulus": 47.9, "isotropic Poisson's ratio": 0.368, "elastic constant C₁₁": 72.8, "elastic constant C₁₂": 54.2, "elastic constant C₁₃": 54.2, "elastic constant C₃₃": 72.8, "elastic constant C₄₄": 26.7, "elastic constant C₆₆": 26.7}}, {"method": "r²SCAN+D3", "program": "our DFT code", "structure_from": "r²SCAN+D3", "calculation": "small strains", "values": {"bulk modulus": 62.8, "isotropic shear modulus": 16.5, "isotropic Young's modulus": 45.5, "isotropic Poisson's ratio": 0.379, "elastic constant C₁₁": 74.4, "elastic constant C₁₂": 57.0, "elastic constant C₁₃": 57.0, "elastic constant C₃₃": 74.4, "elastic constant C₄₄": 25.2, "elastic constant C₆₆": 25.2}, "vCPU_hours": 0.029, "longest_run": "Our DFT code, r²SCAN+D3 relaxation in a fixed cell for the elastic constants (2 atoms, 7×7×7 k-mesh, 3 steps): 13 s on 4 vCPUs (Intel Xeon)"}, {"method": "r²SCAN+D4", "program": "our DFT code", "structure_from": "r²SCAN+D4", "calculation": "small strains", "values": {"bulk modulus": 62.3, "isotropic shear modulus": 16.7, "isotropic Young's modulus": 45.9, "isotropic Poisson's ratio": 0.377, "elastic constant C₁₁": 74.1, "elastic constant C₁₂": 56.4, "elastic constant C₁₃": 56.4, "elastic constant C₃₃": 74.1, "elastic constant C₄₄": 25.4, "elastic constant C₆₆": 25.4}, "vCPU_hours": 0.054, "longest_run": "Our DFT code, r²SCAN+D4 relaxation in a fixed cell for the elastic constants (2 atoms, 7×7×7 k-mesh, 3 steps): 23 s on 4 vCPUs (Intel Xeon)"}, {"method": "r²SCAN+rVV10", "program": "our DFT code", "structure_from": "r²SCAN+rVV10", "calculation": "small strains", "values": {"bulk modulus": 63.0, "isotropic shear modulus": 16.1, "isotropic Young's modulus": 44.4, "isotropic Poisson's ratio": 0.383, "elastic constant C₁₁": 74.3, "elastic constant C₁₂": 57.4, "elastic constant C₁₃": 57.4, "elastic constant C₃₃": 74.3, "elastic constant C₄₄": 24.7, "elastic constant C₆₆": 24.7}, "vCPU_hours": 0.063, "longest_run": "Our DFT code, r²SCAN+rVV10 relaxation in a fixed cell for the elastic constants (2 atoms, 7×7×7 k-mesh, 3 steps): 31 s on 4 vCPUs (Intel Xeon)"}, {"method": "r²SCAN, Reuss's bound at 300 K", "program": "Our DFT code; the learned potential PET-OMAD; the learned potential PET-MAD; the learned potential PET-OMat", "structure_from": "r²SCAN", "calculation": "quasi-harmonic phonons", "notes": ["Learned potentials only chose its wavevectors and screened its stability."], "values": {"bulk modulus": 59.4}, "details": {"bulk modulus": "and 60.6 at 0 K without vibrations"}, "vCPU_hours": 3.0, "longest_run": "Our DFT code, r²SCAN single point (12 atoms, 84 k-points): 92 s on 4 vCPUs (Intel Xeon)"}, {"method": "SCAN", "program": "VASP 6.6.1", "structure_from": "SCAN", "calculation": "small strains", "values": {"bulk modulus": 61.5, "isotropic shear modulus": 17.7, "isotropic Young's modulus": 48.4, "isotropic Poisson's ratio": 0.369, "elastic constant C₁₁": 74.2, "elastic constant C₁₂": 55.2, "elastic constant C₁₃": 55.2, "elastic constant C₃₃": 74.2, "elastic constant C₄₄": 26.8, "elastic constant C₆₆": 26.8}}], "hybrid functionals": [{"method": "B3LYP", "program": "our DFT code", "structure_from": "B3LYP", "calculation": "small strains in a hybrid", "notes": ["Our DFT code strained the relaxed crystal in B3LYP. Its stresses are corrected for a coarse k-mesh by runs of r²SCAN."], "values": {"bulk modulus": 53.2, "isotropic shear modulus": 19.4, "isotropic Young's modulus": 52.0, "isotropic Poisson's ratio": 0.337, "elastic constant C₁₁": 68.3, "elastic constant C₁₂": 45.7, "elastic constant C₁₃": 45.7, "elastic constant C₃₃": 68.3, "elastic constant C₄₄": 28.0, "elastic constant C₆₆": 28.0}, "vCPU_hours": 0.15, "longest_run": "Our DFT code, B3LYP relaxation in a fixed cell for the elastic constants (2 atoms, 5×5×5 k-mesh, 1 step): 19 s on 16 vCPUs (AMD EPYC)"}, {"method": "HSE06", "program": "our DFT code", "structure_from": "HSE06", "calculation": "small strains in HSE06", "notes": ["Our DFT code strained the relaxed crystal in HSE06. Its stresses are corrected for a coarse k-mesh by runs of r²SCAN."], "values": {"bulk modulus": 59.2, "isotropic shear modulus": 18.7, "isotropic Young's modulus": 50.7, "isotropic Poisson's ratio": 0.357, "elastic constant C₁₁": 73.3, "elastic constant C₁₂": 52.2, "elastic constant C₁₃": 52.2, "elastic constant C₃₃": 73.3, "elastic constant C₄₄": 27.4, "elastic constant C₆₆": 27.4}, "vCPU_hours": 0.13, "longest_run": "Our DFT code, r²SCAN relaxation in a fixed cell for the elastic constants (2 atoms, 7×7×7 k-mesh, 3 steps): 12 s on 4 vCPUs (Intel Xeon)"}, {"method": "HSE06+D3", "program": "our DFT code", "structure_from": "HSE06+D3", "calculation": "small strains in HSE06", "notes": ["Our DFT code strained the relaxed crystal in HSE06+D3. Its stresses are corrected for a coarse k-mesh by runs of r²SCAN+rVV10."], "values": {"bulk modulus": 66.1, "isotropic shear modulus": 17.0, "isotropic Young's modulus": 46.9, "isotropic Poisson's ratio": 0.382, "elastic constant C₁₁": 78.1, "elastic constant C₁₂": 60.1, "elastic constant C₁₃": 60.1, "elastic constant C₃₃": 78.1, "elastic constant C₄₄": 25.9, "elastic constant C₆₆": 25.9}, "vCPU_hours": 0.33, "longest_run": "Our DFT code, r²SCAN+rVV10 relaxation in a fixed cell for the elastic constants (2 atoms, 7×7×7 k-mesh, 3 steps): 32 s on 4 vCPUs (Intel Xeon)"}, {"method": "HSEsol", "program": "our DFT code", "structure_from": "HSEsol", "calculation": "small strains in a hybrid", "notes": ["Our DFT code strained the relaxed crystal in HSEsol. Its stresses are corrected for a coarse k-mesh by runs of r²SCAN."], "values": {"bulk modulus": 65.1, "isotropic shear modulus": 19.0, "isotropic Young's modulus": 52.0, "isotropic Poisson's ratio": 0.367, "elastic constant C₁₁": 79.2, "elastic constant C₁₂": 58.1, "elastic constant C₁₃": 58.1, "elastic constant C₃₃": 79.2, "elastic constant C₄₄": 28.3, "elastic constant C₆₆": 28.3}, "vCPU_hours": 0.19, "longest_run": "Our DFT code, HSEsol relaxation in a fixed cell for the elastic constants (2 atoms, 5×5×5 k-mesh, 3 steps): 19 s on 16 vCPUs (Intel Xeon)"}, {"method": "PBE0", "program": "our DFT code", "structure_from": "PBE0", "calculation": "small strains in a hybrid", "notes": ["Our DFT code strained the relaxed crystal in PBE0. Its stresses are corrected for a coarse k-mesh by runs of r²SCAN."], "values": {"bulk modulus": 60.0, "isotropic shear modulus": 18.7, "isotropic Young's modulus": 50.8, "isotropic Poisson's ratio": 0.359, "elastic constant C₁₁": 74.1, "elastic constant C₁₂": 53.0, "elastic constant C₁₃": 53.0, "elastic constant C₃₃": 74.1, "elastic constant C₄₄": 27.5, "elastic constant C₆₆": 27.5}, "vCPU_hours": 0.29, "longest_run": "Our DFT code, PBE0 relaxation in a fixed cell for the elastic constants (2 atoms, 5×5×5 k-mesh, 2 steps): 47 s on 16 vCPUs (Intel Xeon)"}, {"method": "r²SCAN0", "program": "our DFT code", "structure_from": "r²SCAN0", "calculation": "small strains in a hybrid", "notes": ["Our DFT code strained the relaxed crystal in r²SCAN0. Its stresses are corrected for a coarse k-mesh by runs of r²SCAN."], "values": {"bulk modulus": 63.9, "isotropic shear modulus": 18.2, "isotropic Young's modulus": 49.9, "isotropic Poisson's ratio": 0.37, "elastic constant C₁₁": 77.2, "elastic constant C₁₂": 57.3, "elastic constant C₁₃": 57.3, "elastic constant C₃₃": 77.2, "elastic constant C₄₄": 27.3, "elastic constant C₆₆": 27.3}, "vCPU_hours": 0.16, "longest_run": "Our DFT code, r²SCAN0 relaxation in a fixed cell for the elastic constants (2 atoms, 5×5×5 k-mesh, 2 steps): 15 s on 16 vCPUs (AMD EPYC)"}, {"method": "r²SCANh", "program": "our DFT code", "structure_from": "r²SCANh", "calculation": "small strains in a hybrid", "notes": ["Our DFT code strained the relaxed crystal in r²SCANh. Its stresses are corrected for a coarse k-mesh by runs of r²SCAN."], "values": {"bulk modulus": 61.9, "isotropic shear modulus": 17.5, "isotropic Young's modulus": 47.9, "isotropic Poisson's ratio": 0.371, "elastic constant C₁₁": 74.6, "elastic constant C₁₂": 55.5, "elastic constant C₁₃": 55.5, "elastic constant C₃₃": 74.6, "elastic constant C₄₄": 26.2, "elastic constant C₆₆": 26.2}, "vCPU_hours": 0.12, "longest_run": "Our DFT code, r²SCAN relaxation in a fixed cell for the elastic constants (2 atoms, 7×7×7 k-mesh, 3 steps): 11 s on 4 vCPUs (Intel Xeon)"}], "the RPA": [{"method": "RPA", "program": "VASP 6.6.1; our DFT code", "structure_from": "r²SCAN", "calculation": "the RPA on the bulk modulus", "uncertainty_of_the_calculation": {"bulk modulus": 4.1}, "values": {"bulk modulus": 64.6}}], "quantum Monte Carlo and coupled clusters": [{"method": "AFQMC, under hydrostatic pressure", "program": "Our DFT code; VASP 6.6.1", "structure_from": "r²SCAN", "calculation": "AFQMC on the volume", "qualified_as": {"bulk modulus": "in a supercell of 8 atoms, carried to the infinite crystal by the RPA"}, "uncertainty_of_the_calculation": {"bulk modulus": 5.0}, "notes": ["Our DFT code calculated the energy by auxiliary-field quantum Monte Carlo (AFQMC) at 22.97, 25.39 and 28.06 Å³ per atom, in a supercell of 8 atoms at one k-point, with a basis made from PBEsol's orbitals. VASP carried it to the infinite crystal by the random-phase approximation (RPA) on Hartree–Fock orbitals."], "values": {"bulk modulus": 65.6}}]}}